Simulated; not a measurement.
{"formula": "KHgOCl", "space_group": "Pmma", "property": "electric field gradients and quadrupole couplings", "method": {"name": "r²SCAN+rVV10", "program": "dft", "known_error": "These runs use's own PAW data, which differ from the ground state's."}, "notes": ["The gradients are for atoms at rest. Vzz is the tensor's principal value of largest size. A coupling is the size of eQVzz/h, for the isotope's tabulated quadrupole moment Q (Stone, IAEA, INDC(NDS)-0833, 2021). A site's number counts its element's sites in the structure's order.", "Spin–orbit coupling is left out, which can move the gradients at and beside Hg. In our tests it moved some heavy elements' by next to nothing, and Bi's in Bi₂Se₃ by over half.", "The remaining notes are on the crystal's structure and ground state.", "The gap in r²SCAN+rVV10 is typically 20 to 30% too narrow, by our tests."], "caution": "Some of these results are doubtful; see the notes after them.", "values": {"sites": {"K": {"Vzz_1e21_V_per_m2": -1.74, "asymmetry": 0.55, "isotope": "39K", "quadrupole_coupling_size_MHz": 2.54, "highest_NQR_line_MHz": 1.33}, "Hg1": {"Vzz_1e21_V_per_m2": -64.8, "asymmetry": 0.07, "Vzz_axis": "towards a neighbouring O", "isotope": "201Hg", "quadrupole_coupling_size_MHz": 607, "highest_NQR_line_MHz": 304}, "Hg2": {"Vzz_1e21_V_per_m2": -63.4, "asymmetry": 0.09, "Vzz_axis": "along a (towards a neighbouring O)", "isotope": "201Hg", "quadrupole_coupling_size_MHz": 593, "highest_NQR_line_MHz": 297}, "O": {"Vzz_1e21_V_per_m2": -13.9, "asymmetry": 0.43, "isotope": "17O", "quadrupole_coupling_size_MHz": 8.6, "highest_NQR_line_MHz": 2.5}, "Cl1": {"Vzz_1e21_V_per_m2": 0.81, "asymmetry": 0.97, "isotope": "35Cl", "quadrupole_coupling_size_MHz": 1.59, "highest_NQR_line_MHz": 0.913}, "Cl2": {"Vzz_1e21_V_per_m2": 0.68, "asymmetry": 0.18, "isotope": "35Cl", "quadrupole_coupling_size_MHz": 1.34, "highest_NQR_line_MHz": 0.674}}}, "structure": {"cell": {"a": 9.657, "b": 4.601, "c": 9.494}, "sites": [["K", "4i", 0.0456, 0, 0.3013], ["Hg", "2b", 0, 0.5, 0], ["Hg", "2f", 0.25, 0.5, 0.784], ["O", "4j", 0.0415, 0.5, 0.7925], ["Cl", "2e", 0.25, 0, 0.0438], ["Cl", "2e", 0.25, 0, 0.5513]], "relaxed_in": "r²SCAN+rVV10", "starting_structure": "a calculated one, made by putting other elements into a structure from the Materials Project or the Crystallography Open Database and relaxing it with the learned potential PET-OMat"}, "ground_state": {"method": "r²SCAN+rVV10", "program": "dft", "energy_above_hull_meV_per_atom": 85, "magnetic_order": "none"}, "notes_on_the_results": {"notes": ["We haven't compared a gradient at Hg1 and Hg2 with measurement, so the known error doesn't cover it.", "Where the asymmetry is near 1, Vzz's sign and axis say little."]}, "run_times": {"this_property": ["r²SCAN+rVV10 single point with electric field gradients (16 atoms, 90 k-points): 34 s on 4 vCPUs (Intel Xeon)."]}}